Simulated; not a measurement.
{"formula": "Y2IrPtIn4", "space_group": "Amm2", "property": "surface energy and work function", "of": {"face": "(1 0 0)", "terminations": ["half a plane of In, with In at 0.77 Å and YIr at 2.30 Å beneath it as cut", "half a plane of In, with YPt at 1.55 Å beneath it as cut"]}, "method": {"name": "r²SCAN on a slab", "program": "dft", "known_error": "In our r²SCAN tests, work functions were 0.2 eV too low on average and up to 0.7 (37 faces of 16 crystals), and five elements' mean surface energies within 21% of measurement; compounds' are untested."}, "notes": ["The surface stress is rough: in our test on one face of a metal, it went from 0.8 to 1.9 N/m with the mesh and the thickness.", "The cut leaves half of one plane on each side, and a face that ends in a whole plane can have very different values.", "The cut breaks 19.7 Y–In (3.25 to 3.47 Å), 8.8 In–In (3.02 to 3.26 Å), 8.8 Pt–In (2.76 to 2.80 Å) and 2.2 Ir–In (2.74 Å) bonds per nm², for the two new faces together.", "The slab's two sides differ, so its energy and stress are their means, and any pair of numbers is in the order of the terminations.", "The slab is bare and stoichiometric. A learned potential (PET-OMat) chose its cut and starting positions, from which r²SCAN relaxed it, with its middle held. A reconstruction may have been missed, and no other thickness was tried.", "The values leave out spin–orbit coupling."], "structure": {"cell": {"a": 7.7, "b": 4.382, "c": 10.4}, "sites": [["Y", "2a", 0, 0, 0], ["Y", "2b", 0.5, 0, 0.1445], ["Ir", "2a", 0, 0, 0.2887], ["Pt", "2b", 0.5, 0, 0.8568], ["In", "4c", 0.1983, 0, 0.7131], ["In", "4c", 0.2988, 0, 0.4324]], "relaxed_in": "r²SCAN", "starting_structure": "a calculated one from the Open Quantum Materials Database", "slab": {"atoms": 32, "thickness_A": 15.4, "surface_cell": {"a": 5.64, "b": 8.38, "gamma": 74.5}}}, "values": {"mean_surface_energy_J_per_m2": 1.31, "work_function_eV": [4.29, 4.11], "mean_tensile_surface_stress_averaged_over_directions_N_per_m": 2.1, "outer_atoms_move_out_from_slab_middle_A": [{"In": -0.05}, {"In": -0.03}]}, "ground_state": {"method": "r²SCAN", "program": "dft", "energy_above_hull_meV_per_atom": 7, "magnetic_order": "none"}, "notes_on_the_results": {"notes": ["Another cut of this face gives 1.25 J/m², as the mean of its two sides."]}, "run_times": {"this_property": ["The learned potential PET-OMat, first guess at the structure, which DFT may not use (8 atoms): 8 s on 4 vCPUs (Intel Xeon).", "The learned potential PET-OMat, screening and relaxations of candidate slabs, 3 runs (at most 112 atoms): from 21 s (1 face) to 2.4 min (14 faces) on 16 vCPUs (Intel Xeon), summing to 3.4 min.", "r²SCAN relaxation in a fixed cell, 4 runs (cell with vacuum): from 24 s (16 atoms, 81 k-points, 6 steps) to 2.6 min (32 atoms, 35 k-points, 6 steps) on 16 vCPUs, summing to 5.1 min.", "r²SCAN single point, 8 runs: from 28 s (24 atoms, 104 k-points, cell with vacuum) to 2.7 min (32 atoms, 70 k-points, cell with vacuum) on 16 vCPUs, summing to 8.5 min.", "Together these used 4.5 vCPU-hours.", "These runs were for 4 cuts of its faces together."]}}